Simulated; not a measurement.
{"formula": "Mo2Ga2C", "space_group": "P6_3/mmc", "property": "surface energy and work function", "of": {"face": "(1 0 -1 2)", "termination": "Mo, with Ga at 0.41 Å beneath it as cut"}, "method": {"name": "r²SCAN on a slab", "program": "dft", "known_error": "In our r²SCAN tests, work functions were 0.2 eV too low on average and up to 0.7 (37 faces of 16 crystals), and five elements' mean surface energies within 21% of measurement; compounds' are untested."}, "notes": ["The surface stress is rough: in our test on one face of a metal, it went from 0.8 to 1.9 N/m with the mesh and the thickness.", "The cut parts a slightly buckled plane of atoms, and a face that ends in the whole plane can have very different values.", "The cut breaks 21.0 Mo–Mo (2.93 to 3.05 Å), 10.5 Mo–Ga (2.73 Å) and 7.0 Mo–C (2.11 Å) bonds per nm², besides 14.0 Ga–Ga (3.05 Å) contacts, for the two new faces together.", "The slab is bare and stoichiometric. A learned potential (PET-OMat) chose its cut and starting positions, from which r²SCAN relaxed it. A reconstruction may have been missed, and no other thickness was tried."], "structure": {"cell": {"a": 3.048, "c": 17.961}, "sites": [["Mo", "4f", "1/3", "2/3", 0.0652], ["Ga", "4f", "1/3", "2/3", 0.6817], ["C", "2a", 0, 0, 0]], "relaxed_in": "r²SCAN", "starting_structure": "a calculated one from the Materials Cloud three-dimensional crystals database, as copied in the data set Massive Atomic Diversity", "slab": {"atoms": 50, "thickness_A": 12.7, "surface_cell": {"a": 3.05, "b": 18.72, "gamma": 90.0}}}, "values": {"surface_energy_J_per_m2": 1.81, "work_function_eV": 3.94, "tensile_surface_stress_averaged_over_directions_N_per_m": 1.2, "outer_atoms_move_out_from_slab_middle_A": {"Mo": -0.19}}, "ground_state": {"method": "r²SCAN", "program": "dft", "energy_above_hull_meV_per_atom": 22, "magnetic_order": "none"}, "run_times": {"this_property": ["The learned potential PET-OMat, first guess at the structure, which DFT may not use (10 atoms): 12 s on 4 vCPUs (AMD EPYC).", "The learned potential PET-OMat, screening and relaxations of candidate slabs, 3 runs (at most 112 atoms): from 43 s (1 face) to 4.1 min (15 faces) on 16 vCPUs, summing to 6.2 min.", "r²SCAN relaxation in a fixed cell (10 atoms, 144 k-points, cell with vacuum, 4 steps): 24 s on 4 vCPUs (AMD EPYC).", "r²SCAN relaxation in a fixed cell, 2 runs (cell with vacuum): 2.4 min (40 atoms, 36 k-points, 5 steps) and 5.0 min (50 atoms, 24 k-points, 6 steps) on 16 vCPUs (AMD EPYC).", "r²SCAN single point, 4 runs (10 atoms): from 10 s (1,296 k-points) to 78 s (1,404 k-points) on 4 vCPUs (AMD EPYC), summing to 2.9 min.", "r²SCAN single point, 2 runs (cell with vacuum): 67 s (40 atoms, 72 k-points) and 69 s (50 atoms, 54 k-points) on 16 vCPUs (AMD EPYC).", "Together these used 4.5 vCPU-hours.", "These runs were for 3 cuts of its faces together."]}}